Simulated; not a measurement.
{"formula": "Y6MgRu5", "space_group": "Immm", "property": "Mössbauer parameters", "of": {"nucleus": "99Ru"}, "method": {"name": "r²SCAN", "program": "dft", "known_error": "In our tests its isomer shifts missed 11 measured ones by 0.06 mm/s on average, of a range of 1.9."}, "notes": ["The parameters are for atoms at rest. Velocities are for the γ ray of 89.4 keV. The coupling is eQVzz, for the excited level's tabulated quadrupole moment Q of +231 mb (Stone, IAEA, INDC(NDS)-0833, 2021). A site's number counts its element's sites in the structure's order.", "The isomer shift is against Ru metal, from the density at the nucleus by a straight line that is fitted to the measured shifts of 11 sites. Four of those are complex ions, which we calculated in salts of our own choice. We haven't compared this nucleus's calculated couplings with measured ones."], "values": {"sites": {"Ru1": {"isomer_shift_mm_per_s": -0.13, "quadrupole_coupling_mm_per_s": 0.26, "Vzz_1e21_V_per_m2": 3.3, "asymmetry": 0.71, "Vzz_axis": "along b"}, "Ru2": {"isomer_shift_mm_per_s": -0.13, "quadrupole_coupling_mm_per_s": 0.12, "Vzz_1e21_V_per_m2": 1.58, "asymmetry": 0.19, "Vzz_axis": "along c"}, "Ru3": {"isomer_shift_mm_per_s": -0.21, "quadrupole_coupling_mm_per_s": 0.11, "Vzz_1e21_V_per_m2": 1.37, "asymmetry": 0.35, "Vzz_axis": "along c"}}, "mean_isomer_shift_mm_per_s": -0.16}, "structure": {"cell": {"a": 4.876, "b": 6.925, "c": 14.526}, "sites": [["Y", "4g", 0, 0.2673, 0], ["Y", "8l", 0, 0.2413, 0.3268], ["Mg", "2b", 0, 0.5, 0.5], ["Ru", "2c", 0.5, 0.5, 0], ["Ru", "4i", 0, 0, 0.1614], ["Ru", "4j", 0.5, 0, 0.3333]], "relaxed_in": "r²SCAN", "starting_structure": "a calculated one from the Alexandria database"}, "ground_state": {"method": "r²SCAN", "program": "dft", "energy_above_hull_meV_per_atom": 31, "magnetic_order": "none"}, "notes_on_the_results": {"notes": ["At Ru2, a coarser mesh of k-points changes the quadrupole coupling by 0.01 mm/s.", "At Ru3, a coarser mesh of k-points changes the quadrupole coupling by 0.01 mm/s.", "By Löwdin's projections, Ru1's d orbitals hold 7.60 electrons, and dxy + dx²−y² − (dxz + dyz)/2 − dz² is −0.03, with z along the axis of Vzz; Ru2's d orbitals hold 7.60 electrons, and dxy + dx²−y² − (dxz + dyz)/2 − dz² is −0.04, with z along the axis of Vzz; Ru3's d orbitals hold 7.57 electrons, and dxy + dx²−y² − (dxz + dyz)/2 − dz² is +0.01, with z along the axis of Vzz. These counts move charge from anions to cations, so they compare only between sites with like neighbours, and to about 0.03 electron. A positive imbalance makes Vzz more positive, but uneven p orbitals, which aren't counted, often outweigh it."]}, "run_times": {"this_property": ["r²SCAN single point with electric field gradients, 2 runs (12 atoms): 9 s (360 k-points) and 19 s (960 k-points) on 16 vCPUs (AMD EPYC).", "r²SCAN single point (12 atoms, 360 k-points): 15 s on 16 vCPUs (Intel Xeon).", "Together these used 11 vCPU-minutes."]}}